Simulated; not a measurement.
{"formula": "LuNiC2", "space_group": "Amm2", "property": "sound speeds, the Debye temperature, and rough estimates of the thermal conductivity", "method": {"name": "Christoffel's equation for sound, starting from the crystal as relaxed in PBE+D3", "program": "dft", "run_in": "PBE+D3", "by_quantity": ["Debye temperature, longitudinal speed of sound, transverse speed of sound: PBE+D3, from the elastic constants"], "in_general": "The elastic constants, from strained cells in the ground state's own method, give the speeds and the Debye temperature. Cahill's model gives the conductivity of a glass, and Slack's formula a rough one for the crystal, with no scattering calculated and the anharmonicity guessed from Poisson's ratio. In our test on 51 measured crystals, with r²SCAN's elastic constants, Slack's was typically off by a factor of 2.6, either way. The ground state's own program gives the stresses. Our own scripts fit the elastic constants to them, and apply the published formulas."}, "structure": {"cell": {"a": 3.42, "b": 4.467, "c": 5.919}, "sites": [["Lu", "2a", 0, 0, 0], ["Ni", "2b", 0.5, 0, 0.3894], ["C", "4e", 0.5, 0.1539, 0.6998]], "relaxed_in": "PBE+D3", "starting_structure": "a calculated one from the Materials Project"}, "values": {"longitudinal_sound_speed_of_a_polycrystal_in_km/s": 5.81, "shear_sound_speed_of_a_polycrystal_in_km/s": 3.38, "Debye_mean_of_the_sound_speeds_in_km/s": 3.72, "highest_sound_speed_in_any_direction_in_km/s": 6.84, "lowest_sound_speed_in_any_direction_in_km/s": 3.09, "acoustic_impedance_of_a_polycrystal_in_MRayl": 55.0, "Debye_temperature_from_the_elastic_constants_in_K": 493, "least_lattice_thermal_conductivity_at_300_K_by_Cahill's_model_in_W/(m_K)": 1.18, "lattice_thermal_conductivity_at_300_K_by_Slack's_formula_in_W/(m_K)": null}, "notes_on_the_results": {"notes": ["Sound, from the elastic constants by the DFT code's PBE+D3: in a polycrystal 5.81 km/s lengthwise and 3.38 in shear, from a bulk modulus of 175 GPa, a shear modulus of 108 GPa and a density of 9.46 g/cm³. Its acoustic impedance is 55.0 MRayl.", "The three waves' speeds in km/s are 4.89, 3.19 and 3.09 along a; 6.78, 3.85 and 3.09 along b; 6.18, 3.85 and 3.19 along c. Over all directions they range from 3.09 to 6.84.", "Debye temperature: 493 K, from a mean speed of 3.72 km/s, which is over the single crystal's directions and weights the slowest waves most.", "Cahill's model gives 1.18 W/(m K) at 300 K for the conductivity that its lattice would have as a glass, which is roughly the least that it could have.", "In PBE+D3 it is a metal, whose electrons carry and scatter heat, so Slack's estimate is left out."]}, "run_times": {"this_calculation": ["PBE+D3 relaxation in a fixed cell for the elastic constants, 6 runs (4 atoms, 8,800 k-points): from 91 s to 3.0 min (both of those: 5 steps) on 16 vCPUs (AMD EPYC), summing to 12 min."]}}